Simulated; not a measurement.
{"formula": "Ag2CdSiTe3Se", "space_group": "Cm", "property": "electric field gradients and quadrupole couplings", "method": {"name": "r²SCAN+rVV10", "program": "dft", "known_error": "In our tests on 74 crystals, 83 quadrupole couplings of various elements lay typically 10% from the measured ones, and within 25% four times in five, though small ones can be far off."}, "notes": ["The gradients are for atoms at rest. Vzz is the tensor's principal value of largest size. A site's number counts its element's sites in the structure's order.", "Spin–orbit coupling is left out, which can move the gradients at and beside Te. In our tests it moved some heavy elements' by next to nothing, and Bi's in Bi₂Se₃ by over half.", "The remaining notes are on the crystal's structure and ground state.", "r²SCAN+rVV10 puts Cu's and Ag's filled d levels too high, so such a compound's gap is typically 0.6 to 1.1 eV too narrow, and can close.", "With spin–orbit coupling a gap in r²SCAN+rVV10 is usually too narrow, so it needn't be nearer the real one than the gap without."], "structure": {"cell": {"a": 8.65, "b": 8.767, "c": 7.51, "beta": 124.25}, "sites": [["Ag", "4b", 0, 0.234, 0], ["Cd", "2a", 0.5072, 0, 0.4808], ["Si", "2a", 0.016, 0, 0.4787], ["Te", "2a", 0.661, 0, 0.2292], ["Te", "4b", 0.1205, 0.2275, 0.727], ["Se", "2a", 0.1252, 0, 0.2618]], "relaxed_in": "r²SCAN+rVV10", "starting_structure": "a calculated one from the Open Quantum Materials Database"}, "values": {"sites": {"Ag": {"Vzz_1e21_V_per_m2": -3.45, "asymmetry": 0.37, "Vzz_axis": "at 36° to its shortest bond (to Se)"}, "Cd": {"Vzz_1e21_V_per_m2": 6.73, "asymmetry": 0.24}, "Si": {"Vzz_1e21_V_per_m2": 0.21, "asymmetry": 0.56}, "Te1": {"Vzz_1e21_V_per_m2": 40.1, "asymmetry": 0.36}, "Te2": {"Vzz_1e21_V_per_m2": 40.4, "asymmetry": 0.58}, "Se": {"Vzz_1e21_V_per_m2": 24.4, "asymmetry": 0.35}}}, "ground_state": {"method": "r²SCAN+rVV10", "program": "dft", "energy_above_hull_meV_per_atom": 41, "magnetic_order": "none"}, "notes_on_the_results": {"notes": ["By Löwdin's projections, Ag's d orbitals hold 9.90 electrons, and dxy + dx²−y² − (dxz + dyz)/2 − dz² is 0.00, with z along the axis of Vzz. These counts move charge from anions to cations, so they compare only between sites with like neighbours, and to about 0.03 electron. A positive imbalance makes Vzz more positive, but uneven p orbitals, which aren't counted, often outweigh it."]}, "run_times": {"this_property": ["r²SCAN+rVV10 single point with electric field gradients (8 atoms, 180 k-points): 27 s on 4 vCPUs (AMD EPYC).", "r²SCAN+rVV10 single point (8 atoms, 180 k-points): 36 s on 4 vCPUs (AMD EPYC).", "Together these used 4.2 vCPU-minutes."]}}